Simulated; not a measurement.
{"case": "Pt in place of Co at the interface of CoSi₂(001) on Si(001), sevenfold", "method": "The results below are calculated by density functional theory, and not measured. Each follows the name of its functional. The learned potential PET-MAD relaxed 127 starting structures. From its lowest and displacements of the best, r²SCAN in our DFT code (PAW, 500 eV, Gaussian smearing of 0.1 eV) relaxed 10 to 0.02 eV/Å on a shifted 3×3 k-mesh, and gave the listed sites' values on 6×6. The slab has a dipole correction. Its two ends are held, at the distance that PET-MAD's relaxation or else the clean cell gave, unless r²SCAN's stress across it was over 0.3 GPa and so reset that. HSE06, also in our DFT code, ran on the whole cell at r²SCAN's structures. Its value is its difference from r²SCAN on 4×4, added to r²SCAN's. Taking that on 3×3 instead moves the energies and shifts that are given by up to 0.05 eV. For 2 of HSE06's sites our DFT code warned that a state with a gap or unpaired electrons might lie lower, which wasn't pursued. Band edges are the bulk crystal's in the same functional, placed in the cell by the potential at its atoms. For the lower density, only each region's lowest site, and any undistorted rival of a distorted one, were relaxed again by r²SCAN in a wider cell, with spin where they had it and values on 3×3. The meshes leave a change of under about 0.03 eV between the densities unresolved. A site has spin only where a moment is given. Nothing has spin–orbit coupling.", "check_against_measurements": "This method failed its check against measurements: r²SCAN missed 14 segregation and partition energies at silicides and germanides by 0.46 eV (root mean square), against 0.28 eV for guessing zero, though nearly all of those rest on one study each and about half weren't at equilibrium. Its shifts at the lowest site missed 22 measured changes in the effective barrier, mostly at unknown densities of dopant, by 0.26 eV, against 0.29 eV for guessing no change, and had the right sign for only 11 of the 15 that were 0.1 eV or more. No measurement tested the segregation energy from the semiconductor's interior, which site is lowest, the barriers themselves, or any value in HSE06 or at the lower density.", "numerical_checks": "In 24 cases at contacts, r²SCAN single points in VASP came within 0.08 eV of our DFT code's for one segregation energy each and any shift, and a finer k-mesh moved those by up to 0.04 eV. A longer search found no lower site for that energy but for a form of Se in Si that only a dense sheet can take. A slab thinner by a fifth moved four dopants' energies at one contact by up to 0.07 eV from the semiconductor's interior and 0.13 eV from the metal's.", "limits": "This is one ordered interface at 0 K, with one dopant atom in each cell. It has no steps, dislocations, vacancies, clusters or second phases, which can dominate a real sample, and nothing tests whether so much of the dopant would dissolve.", "interface": "Calculated figures here are r²SCAN's, unless another method is named. CoSi₂ (fluorite type, space group Fm-3m, with a = 5.32 Å before straining) is laid with its (001) face on Si(001), and its [1 0 0] direction along the semiconductor's [1 0 0]. The semiconductor has r²SCAN's own lattice, and the contact is strained to fit it, by +2.4% both along that direction and across it. That leaves it under a mean tension of 3.8 GPa, which a relaxed film lacks. That stress lowers a dopant's energy inside the contact by about 0.12 eV for each 5 Å³ that it adds, and does the opposite for one that shrinks the crystal. The Si ends in a plane of 4 Si, with 2 bonds between those atoms. The next plane has 4 Co, and the one over it 8 Si. The bonds from the semiconductor to the contact, up to 1.2 times the sum of the covalent radii, are 12 Si–Co of 2.31 to 2.33 Å and 4 Si–Si of 2.48 Å. Each Co atom at the interface has seven Si neighbours. The slab has 30 Å of the semiconductor under 14 Å of the contact. The contact's far face is held on the strained crystal's sites, and is bare. Hydrogen closes every bond of the semiconductor's far face. The learned potential PET-MAD searched over where each crystal ends and how the two lie, with single atoms of Co and Si added or removed, and r²SCAN relaxed 10 of its lowest structures. This one was picked for its whole plane of sevenfold Co, and lay about 0.1 J/m² over the lowest. Short anneals with that potential then found no lower arrangement of the same atoms. The search may have missed a lower structure, and kept only abrupt ones, so any mixing or further reaction of the two crystals is left out. The structure wasn't compared with a measured one.", "definitions": "The segregation energy is that of the cell with Pt on the lowest site found at the interface, less that with it on the lowest found in one side's interior, both in place of Co. It is negative where the dopant prefers the interface, which reaches from about 3.8 Å under the boundary to 3.8 Å over it. The boundary is the height at which Si, below, meets CoSi₂. The energies in sites count from that lowest site at the interface. Every cell is neutral and has one dopant, so in an interior too the dopants form a sheet. Its carriers can pass to the other side, 1 to 2 nm away, so that reference isn't a bulk crystal's at a set Fermi level. The shift is the doped cell's barrier for electrons less the clean cell's, from the electrostatic potential at the deep atoms of each side, so that it includes any band bending in the first 1 to 2 nm. The barrier for holes changes by as much the other way. A barrier lies between the Fermi level and a band edge of bulk Si, and is negative where the Fermi level is in that band. Pt was also tried in place of Si or as an interstitial, with DFT only where the potential put that near the lowest. Sites that replace different atoms are compared at the chemical potentials that the crystals Si and CoSi₂ set.", "warnings": ["In r²SCAN the fit leaves CoSi₂ under a mean tension of 3.8 GPa, which can move a misfitting dopant's energy there by tenths of an eV from a relaxed film's."], "dopant_density_in_1e14_per_cm2": 1.69, "segregation_energy_eV": {"from the interior of CoSi₂": {"r2SCAN": -0.43, "HSE06": -0.46}}, "electron_barrier_shift_eV": {"r2SCAN": -0.06, "HSE06": -0.06}, "lowest_site_at_the_interface": {"relaxed_in": "r2SCAN", "place": "the first atomic layer of CoSi₂", "sort": "in place of Co", "height_over_the_boundary_A": 0.6, "neighbours": "7 Si at 2.43 to 2.50 Å", "replaces_atom": 101}, "barriers_eV": {"r2SCAN": {"clean": {"for electrons": 0.49, "for holes": 0.28}, "doped": {"for electrons": 0.43, "for holes": 0.34}}, "HSE06": {"clean": {"for electrons": 0.68, "for holes": 0.47}, "doped": {"for electrons": 0.62, "for holes": 0.53}}}, "at_a_lower_density_in_r2SCAN": {"dopant_density_in_1e14_per_cm2": 0.84, "segregation_energy_eV": {"from the interior of CoSi₂": -0.39}, "electron_barrier_shift_eV": -0.03, "neighbours_at_the_interface": "7 Si at 2.44 to 2.50 Å"}, "over_all_sorts_of_site_in_r2SCAN": {"lowest_sort": {"at the interface": "in place of Co", "inside Si": "in place of Si", "inside CoSi₂": "in place of Co"}, "segregation_energy_eV": {"from the interior of Si": -2.19, "from the interior of CoSi₂": -0.43}, "electron_barrier_shift_eV": -0.06}, "sites": [{"relaxed_in": "r2SCAN", "place": "the interior of Si", "sort": "in place of Si", "height_over_the_boundary_A": -16.8, "neighbours": "4 Si at 2.35 Å", "replaces_atom": 43, "moment_muB": {"r2SCAN": 0.5}, "counts_as_the_interface": false, "energy_eV": {"r2SCAN": 2.19}, "raises_the_upper_ends_levels_against_the_lowers_by_eV": {"r2SCAN": 0.2}}, {"relaxed_in": "r2SCAN", "place": "the first atomic layer of CoSi₂", "sort": "in place of Co", "height_over_the_boundary_A": 0.6, "neighbours": "7 Si at 2.43 to 2.50 Å", "replaces_atom": 101, "counts_as_the_interface": true, "energy_eV": {"r2SCAN": 0.0, "HSE06": 0.0}, "electron_barrier_shift_eV": {"r2SCAN": -0.06, "HSE06": -0.06}}, {"relaxed_in": "r2SCAN", "place": "the third atomic layer of CoSi₂", "sort": "in place of Co", "height_over_the_boundary_A": 2.9, "neighbours": "8 Si at 2.43 to 2.53 Å", "replaces_atom": 111, "counts_as_the_interface": true, "energy_eV": {"r2SCAN": 0.32}, "electron_barrier_shift_eV": {"r2SCAN": -0.01}}, {"relaxed_in": "r2SCAN", "place": "the third atomic layer of CoSi₂", "sort": "in place of Co", "height_over_the_boundary_A": 3.1, "neighbours": "8 Si at 2.46 to 2.51 Å", "replaces_atom": 104, "counts_as_the_interface": true, "energy_eV": {"r2SCAN": 0.26}, "electron_barrier_shift_eV": {"r2SCAN": 0.03}}, {"relaxed_in": "r2SCAN", "place": "the interior of CoSi₂", "sort": "in place of Co", "height_over_the_boundary_A": 8.3, "neighbours": "8 Si at 2.47 to 2.48 Å", "replaces_atom": 134, "counts_as_the_interface": false, "energy_eV": {"r2SCAN": 0.43, "HSE06": 0.46}}], "change_in_an_electrons_potential_energy": {"about": "In r²SCAN, with the dopant on that lowest site: the median over the other atoms in slices of 4 Å, against the deep atoms of Si.", "height_over_the_boundary_A": [-30, -26, -22, -18, -14, -10, -6, -2, 2, 6, 10, 14], "eV": [0.0, 0.0, 0.0, 0.0, 0.0, 0.0, 0.0, -0.01, -0.03, 0.05, 0.06, 0.06]}, "structures": {"about": "Cartesian positions in Å, both relaxed in r²SCAN. The doped one has the lowest site at the interface, and began from PET-MAD's relaxed structure. Atoms count from 1.", "cell": [[7.6993, 0.0, 0.0], [0.0, 7.6993, 0.0], [0.0, 0.0, 59.48]], "boundary_z": 38.18, "held_atoms": [1, 2, 9, 10, 17, 18, 25, 26, 33, 34, 35, 36, 37, 38, 39, 40, 146, 147, 148, 154, 155, 156, 162, 163, 164, 170, 171, 172], "clean": ["Si 1.599 5.771 7.873", "Si 1.946 7.696 9.159", "Si 3.868 3.846 10.517", "Si 3.832 5.771 11.877", "Si 5.757 1.921 13.237", "Si 5.760 3.846 14.598", "Si 7.685 7.695 15.959", "Si 7.686 1.921 17.321", "Si 1.598 1.921 7.873", "Si 1.947 3.846 9.159", "Si 3.867 7.696 10.517", "Si 3.832 1.921 11.877", "Si 5.757 5.771 13.238", "Si 5.760 7.696 14.598", "Si 7.686 3.845 15.959", "Si 7.686 5.770 17.320", "Si 5.449 5.771 7.873", "Si 5.796 7.695 9.159", "Si 0.018 3.846 10.518", "Si 7.681 5.771 11.877", "Si 1.907 1.921 13.237", "Si 1.911 3.846 14.598", "Si 3.836 7.695 15.959", "Si 3.837 1.921 17.321", "Si 5.449 1.921 7.873", "Si 5.797 3.846 9.158", "Si 0.018 7.695 10.518", "Si 7.681 1.921 11.877", "Si 1.907 5.771 13.238", "Si 1.911 7.696 14.598", "Si 3.836 3.845 15.959", "Si 3.837 5.770 17.320", "H 0.125 5.770 7.671", "H 2.165 5.771 6.500", "H 2.165 1.922 6.500", "H 0.125 1.922 7.671", "H 3.975 5.770 7.671", "H 6.015 5.771 6.500", "H 3.975 1.921 7.671", "H 6.015 1.921 6.500", "Si 1.912 5.770 18.681", "Si 1.913 7.694 20.043", "Si 3.838 3.846 21.404", "Si 3.840 5.770 22.767", "Si 5.765 1.920 24.123", "Si 5.766 3.842 25.487", "Si 7.691 7.698 26.848", "Si 7.692 1.920 28.217", "Si 1.918 5.770 29.559", "Si 1.920 7.683 30.931", "Si 3.845 3.857 32.292", "Si 1.912 1.920 18.682", "Si 1.913 3.846 20.042", "Si 3.838 7.694 21.404", "Si 3.840 1.920 22.763", "Si 5.765 5.770 24.129", "Si 5.766 7.697 25.487", "Si 7.691 3.841 26.848", "Si 7.692 5.770 28.201", "Si 1.918 1.920 29.581", "Si 1.920 3.857 30.931", "Si 3.845 7.683 32.292", "Si 5.762 5.770 18.681", "Si 5.763 7.694 20.043", "Si 7.688 3.846 21.404", "Si 7.689 5.770 22.767", "Si 1.915 1.920 24.123", "Si 1.916 3.842 25.487", "Si 3.841 7.699 26.848", "Si 3.843 1.920 28.217", "Si 5.768 5.770 29.559", "Si 5.769 7.682 30.931", "Si 7.694 3.857 32.292", "Si 5.762 1.921 18.682", "Si 5.763 3.846 20.043", "Si 7.688 7.694 21.404", "Si 7.689 1.920 22.763", "Si 1.915 5.770 24.128", "Si 1.916 7.697 25.487", "Si 3.842 3.841 26.848", "Si 3.843 5.770 28.201", "Si 5.768 1.920 29.581", "Si 5.769 3.857 30.931", "Si 7.694 7.683 32.292", "Si 3.846 5.770 33.680", "Si 5.771 1.920 34.978", "Si 5.773 3.821 36.381", "Si 7.698 0.709 37.637", "Si 3.846 1.920 33.625", "Si 5.771 5.770 35.058", "Si 5.773 0.019 36.381", "Si 7.698 3.131 37.637", "Si 7.696 5.770 33.680", "Si 1.921 1.920 34.978", "Si 1.923 3.821 36.381", "Si 3.848 0.709 37.637", "Si 7.696 1.920 33.625", "Si 1.921 5.770 35.058", "Si 1.923 0.019 36.381", "Si 3.848 3.131 37.637", "Co 5.773 3.785 38.724", "Si 7.698 3.821 40.020", "Si 5.776 5.769 39.961", "Co 3.849 1.920 41.366", "Si 5.774 1.919 42.620", "Si 3.850 3.871 42.597", "Co 1.926 7.679 43.889", "Co 5.773 0.054 38.724", "Si 7.698 0.018 40.020", "Si 5.774 1.920 40.096", "Co 3.851 5.769 41.255", "Si 5.775 5.769 42.556", "Si 3.850 7.667 42.597", "Co 1.926 3.858 43.888", "Co 1.924 3.786 38.724", "Si 3.849 3.821 40.020", "Si 1.926 5.769 39.961", "Co 7.699 1.919 41.366", "Si 1.925 1.919 42.620", "Si 7.700 3.871 42.597", "Co 5.775 7.679 43.889", "Co 1.924 0.054 38.724", "Si 3.849 0.018 40.020", "Si 1.925 1.920 40.096", "Co 7.700 5.769 41.256", "Si 1.926 5.769 42.556", "Si 7.700 7.667 42.597", "Co 5.775 3.858 43.888", "Si 3.850 -0.003 45.192", "Si 1.925 1.919 45.200", "Co 7.700 5.769 46.493", "Si 3.850 3.841 45.192", "Si 1.925 5.769 45.202", "Co 7.700 1.919 46.500", "Si 7.700 -0.003 45.192", "Si 5.775 1.919 45.200", "Co 3.850 5.769 46.493", "Si 7.700 3.841 45.192", "Si 5.775 5.769 45.202", "Co 3.850 1.919 46.500", "Si 1.925 5.768 47.794", "Si 7.699 7.688 47.800", "Co 5.775 3.844 49.102", "Si 7.699 3.842 50.396", "Si 5.774 5.768 50.394", "Co 3.849 1.918 51.686", "Si 5.774 1.919 52.980", "Si 3.849 3.843 52.980", "Si 1.925 1.919 47.794", "Si 7.699 3.849 47.800", "Co 5.775 7.693 49.102", "Si 7.699 7.694 50.396", "Si 5.774 1.919 50.393", "Co 3.849 5.768 51.686", "Si 5.774 5.768 52.980", "Si 3.849 7.693 52.980", "Si 5.775 5.768 47.794", "Si 3.850 7.688 47.800", "Co 1.925 3.844 49.102", "Si 3.850 3.842 50.396", "Si 1.924 5.768 50.394", "Co 0.000 1.918 51.686", "Si 1.924 1.919 52.980", "Si 0.000 3.843 52.980", "Si 5.775 1.919 47.795", "Si 3.850 3.849 47.800", "Co 1.925 7.693 49.102", "Si 3.850 7.694 50.396", "Si 1.924 1.919 50.393", "Co 0.000 5.768 51.686", "Si 1.924 5.768 52.980", "Si 0.000 7.693 52.980"], "doped": ["Si 1.599 5.771 7.753", "Si 1.946 7.696 9.039", "Si 3.868 3.843 10.400", "Si 3.832 5.767 11.761", "Si 5.757 1.915 13.123", "Si 5.760 3.839 14.486", "Si 7.685 7.686 15.848", "Si 7.686 1.911 17.211", "Si 1.598 1.921 7.754", "Si 1.947 3.846 9.039", "Si 3.867 7.692 10.400", "Si 3.832 1.917 11.761", "Si 5.757 5.765 13.123", "Si 5.760 7.689 14.486", "Si 7.685 3.836 15.848", "Si 7.686 5.760 17.211", "Si 5.449 5.771 7.753", "Si 5.796 7.695 9.039", "Si 0.018 3.843 10.400", "Si 7.681 5.767 11.761", "Si 1.907 1.915 13.123", "Si 1.910 3.839 14.486", "Si 3.835 7.686 15.848", "Si 3.836 1.911 17.211", "Si 5.449 1.921 7.753", "Si 5.797 3.846 9.039", "Si 0.017 7.692 10.400", "Si 7.681 1.917 11.761", "Si 1.907 5.764 13.123", "Si 1.910 7.689 14.486", "Si 3.835 3.836 15.848", "Si 3.836 5.760 17.211", "H 0.125 5.770 7.551", "H 2.165 5.771 6.380", "H 2.165 1.922 6.381", "H 0.125 1.922 7.551", "H 3.975 5.770 7.551", "H 6.015 5.771 6.380", "H 3.975 1.921 7.551", "H 6.015 1.921 6.380", "Si 1.911 5.758 18.573", "Si 1.912 7.681 19.936", "Si 3.837 3.830 21.300", "Si 3.838 5.754 22.664", "Si 5.763 1.901 24.023", "Si 5.764 3.823 25.386", "Si 7.689 7.676 26.753", "Si 7.690 1.899 28.120", "Si 1.916 5.739 29.465", "Si 1.917 7.655 30.830", "Si 3.842 3.826 32.211", "Si 1.911 1.908 18.574", "Si 1.912 3.833 19.937", "Si 3.837 7.679 21.299", "Si 3.838 1.904 22.661", "Si 5.763 5.752 24.027", "Si 5.764 7.677 25.389", "Si 7.689 3.820 26.749", "Si 7.689 5.745 28.107", "Si 1.916 1.897 29.486", "Si 1.917 3.828 30.846", "Si 3.839 7.657 32.193", "Si 5.761 5.758 18.573", "Si 5.762 7.681 19.936", "Si 7.687 3.830 21.300", "Si 7.688 5.754 22.664", "Si 1.914 1.901 24.023", "Si 1.915 3.824 25.387", "Si 3.840 7.676 26.753", "Si 3.840 1.899 28.120", "Si 5.765 5.743 29.468", "Si 5.766 7.661 30.835", "Si 7.691 3.826 32.211", "Si 5.761 1.908 18.574", "Si 5.762 3.833 19.937", "Si 7.687 7.679 21.299", "Si 7.688 1.904 22.661", "Si 1.914 5.752 24.027", "Si 1.914 7.678 25.389", "Si 3.840 3.820 26.749", "Si 3.841 5.745 28.107", "Si 5.765 1.899 29.486", "Si 5.766 3.830 30.845", "Si 7.694 7.657 32.192", "Si 3.845 5.750 33.587", "Si 5.768 1.842 34.883", "Si 5.770 3.763 36.231", "Si 7.695 0.679 37.595", "Si 3.836 1.882 33.542", "Si 5.768 5.747 34.969", "Si 5.769 -0.026 36.336", "Si 7.750 3.088 37.510", "Si 7.691 5.750 33.587", "Si 1.918 1.886 34.909", "Si 1.920 3.825 36.273", "Si 3.844 0.679 37.595", "Si 7.699 1.882 33.542", "Si 1.918 5.773 34.961", "Si 1.919 -0.009 36.332", "Si 3.790 3.087 37.509", "Pt 5.769 3.898 38.696", "Si 7.819 3.848 40.034", "Si 5.772 5.916 40.057", "Co 3.840 1.924 41.317", "Si 5.771 1.928 42.599", "Si 3.853 3.866 42.589", "Co 1.922 7.698 43.889", "Co 5.770 0.037 38.692", "Si 7.720 0.006 39.989", "Si 5.771 1.830 40.097", "Co 3.836 5.786 41.286", "Si 5.771 5.775 42.571", "Si 3.842 7.694 42.595", "Co 1.923 3.855 43.874", "Co 1.921 3.819 38.645", "Si 3.722 3.848 40.034", "Si 1.922 5.778 39.951", "Co 7.702 1.925 41.318", "Si 1.922 1.920 42.588", "Si 7.691 3.866 42.589", "Co 5.772 7.696 43.885", "Co 1.920 -0.003 38.669", "Si 3.820 0.006 39.989", "Si 1.921 1.902 40.001", "Co 7.707 5.786 41.286", "Si 1.922 5.784 42.563", "Si 7.702 7.694 42.596", "Co 5.772 3.855 43.880", "Si 3.847 0.005 45.188", "Si 1.923 1.929 45.192", "Co 7.698 5.772 46.485", "Si 3.846 3.843 45.185", "Si 1.923 5.774 45.190", "Co 7.697 1.925 46.498", "Si 7.697 0.005 45.188", "Si 5.773 1.927 45.196", "Co 3.848 5.772 46.485", "Si 7.698 3.843 45.185", "Si 5.773 5.774 45.195", "Co 3.848 1.925 46.498", "Si 1.923 5.772 47.787", "Si 7.698 7.692 47.796", "Co 5.773 3.847 49.101", "Si 7.699 3.843 50.394", "Si 5.774 5.769 50.395", "Co 3.849 1.918 51.686", "Si 5.774 1.919 52.980", "Si 3.850 3.843 52.980", "Si 1.923 1.921 47.792", "Si 7.697 3.854 47.797", "Co 5.773 7.693 49.100", "Si 7.699 7.695 50.393", "Si 5.774 1.920 50.394", "Co 3.849 5.768 51.686", "Si 5.774 5.768 52.980", "Si 3.850 7.693 52.980", "Si 5.773 5.769 47.789", "Si 3.848 7.692 47.796", "Co 1.924 3.848 49.099", "Si 3.848 3.843 50.394", "Si 1.924 5.770 50.394", "Co 0.000 1.918 51.686", "Si 1.924 1.919 52.980", "Si 0.000 3.843 52.980", "Si 5.773 1.922 47.793", "Si 3.849 3.854 47.797", "Co 1.924 7.694 49.100", "Si 3.848 7.695 50.393", "Si 1.924 1.921 50.393", "Co 0.000 5.768 51.686", "Si 1.924 5.768 52.980", "Si 0.000 7.693 52.980"]}, "run_times": ["r²SCAN relaxation in our DFT code, 16 runs (172 to 344 atoms): 163 to 727 s each on 16 vCPUs (AMD EPYC).", "search of the dopant's sites with the learned potential PET-MAD (172 atoms): 386 s on 16 vCPUs (Intel Xeon).", "r²SCAN single point in our DFT code, 17 runs (2 to 344 atoms): 3 to 774 s each on 16 vCPUs (AMD EPYC).", "run in our DFT code that needed a larger machine, 4 runs (172 atoms): 391 to 1,044 s each on 32 vCPUs (AMD EPYC).", "r²SCAN single point in our DFT code (172 atoms): 1,375 s on 60 vCPUs (Intel Xeon).", "HSE06 single point in our DFT code, 3 runs (172 atoms): 428 to 649 s each on 60 vCPUs (Intel Xeon).", "HSE06 single point in our DFT code, 3 runs (172 atoms): 307 to 331 s each on 32 vCPUs (AMD EPYC).", "r²SCAN band edges of a bulk crystal in our DFT code, 2 runs (2 atoms): 5 s each on 16 vCPUs (AMD EPYC).", "HSE06 band edges of a bulk crystal in our DFT code (2 atoms): 7 s on 16 vCPUs (AMD EPYC)."]}